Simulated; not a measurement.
{"formula": "MgAs2", "space_group": "I4_122", "property": "point defect", "of": {"defect": "Ge on As's site"}, "method": {"name": "r²SCAN supercell at one k-point, searched from several starting structures in PBEsol, corrected for its size, and set against HSE06's band edges", "program": "VASP 6.6.1, with our DFT code for the band edges and the permittivity, and pydefect 0.10.1 for the correction", "known_error": "Twenty-four acceptors' levels were 0.26 eV from measured ones on average, and mostly too deep; formation energies were 0.5 eV off for Schottky and Frenkel pairs, nearly all in halides, and a like calculation of neutral oxygen vacancies was 0.8 eV off."}, "notes": ["Charges from +3 to −1 were calculated, in a supercell of 48 atoms whose images lie 11.2 Å apart. There, at one mean-value k-point, away from Γ, VASP relaxed 16 defect structures with PBEsol, and then, with r²SCAN, the best at each charge that the defect held. A relaxation stops, often at its first step in the second functional, once it is predicted to gain under 4 meV more in the first or 8 meV in the second, and that gain is counted. One that runs out of steps may have up to 50 meV left. The size correction (after Kumagai and Oba) uses a static permittivity of 12.4 to 14.0 by axis.", "The remaining notes are on the crystal's structure and ground state.", "The gap in r²SCAN is typically 20 to 30% too narrow, by our tests."], "caution": "Some of these results are doubtful; see the notes after them.", "values": {"host_band_gap_eV": 1.49, "stable_charges": [1, 0, -1], "transition_levels": [{"charges": "+1/0", "above_valence_band_eV": 0.4, "below_conduction_band_eV": 1.09}, {"charges": "0/-1", "above_valence_band_eV": 0.62, "below_conduction_band_eV": 0.86}], "formation_energy_with_fermi_level_at_valence_band_top_eV": {"+3": 1.34, "+2": 1.32, "+1": 1.07, "0": 1.47, "-1": 2.09}, "formation_energy_with_fermi_level_in_mid_gap_eV": 1.35, "growth_for_these_energies": {"favours_the_defect": "most", "chemical_potentials_from_elements_at_0_K_eV": {"Ge": -0.07, "As": -0.06}, "in_equilibrium_with": ["the phases into which the crystal would decompose, in its place", "solid Mg₃As₂ from the Materials Project", "solid MgAs₄ from the Materials Project", "solid GeAs₂ from the Materials Project"]}, "unpaired_electrons": {"+1": 0, "0": 1, "-1": 0}, "capture_of_a_carrier": {"charge_before": 0, "captures": "electron", "zero_phonon_line_eV": 0.86, "relaxation_energy_eV": 0.35, "mean_phonon_energy_meV": 21, "huang_rhys_factor": 16.4, "classical_barrier_to_nonradiative_capture_eV": 0.19, "emission_peak_if_radiative_eV": 0.52, "emission_width_at_300_K_eV": 0.32}}, "structure": {"cell": {"a": 7.945, "c": 4.602}, "sites": [["Mg", "4a", 0, 0, 0], ["As", "8f", 0.4432, 0.25, 0.125]], "relaxed_in": "r²SCAN", "starting_structure": "a calculated one from the Alexandria database"}, "ground_state": {"method": "r²SCAN", "program": "our DFT code", "energy_above_hull_meV_per_atom": 46, "magnetic_order": "none"}, "notes_on_the_results": {"notes": ["Aligned by the mean electrostatic potential, HSE06's valence-band top lies 0.24 eV below r²SCAN's, and its conduction-band bottom 0.08 eV above r²SCAN's, whose gap is 1.17 eV with the supercell's settings. Unless it is said below, a deep level stays put while those edges move, so its depth changes by that edge's shift.", "At a charge of −1, it has 2 As at 2.51 Å and 2 Mg at 2.63 Å, where As had 2 As at 2.46 Å and 2 Mg at 2.67 Å. At a charge of 0, with one unpaired electron and 50% of the atoms' spin on one Ge, it has 2 As at 2.48 Å and 2 Mg at 2.69 to 2.85 Å, where As had 2 As at 2.46 Å and 2 Mg at 2.67 Å. At a charge of +1, it has 2 As at 2.42 Å and 1 Mg at 2.65 Å, where As had 2 As at 2.46 Å and 2 Mg at 2.67 Å (of which 1 Mg is now 3.75 Å away), and lies 0.8 Å off the site.", "At a charge of +3 it or the atoms near it can rearrange, but the best such structure that was found misses being stable by 0.26 eV where it comes nearest: it has 3 As at 2.56 to 2.59 Å and 1 Mg at 2.74 Å, where As had 2 As at 2.46 Å and 2 Mg at 2.67 Å (of which 1 Mg is now 4.41 Å away and 1 As is now 3.89 Å away), and lies 2.2 Å off the site, and one Mg atom has moved 2.2 Å off its site.", "These energies put the crystal 46 meV per atom above its competing phases of other formulas, so it is taken as level with them, which narrows the chemical potentials' range or fixes them.", "At a charge of 0 the defect can capture an electron from the conduction-band bottom, which frees 0.86 eV. The atoms then move, by 3.3 amu^½ Å in mass-weighted distance, and give 0.35 eV to phonons, so the emission peaks at 0.52 eV. Of that relaxation, 0.05 eV is the correction for the cell's size, mostly for the ions' polarisation beyond it. The motion and its forces are only those within the cell. By the forces that set off that motion, the phonons' mean energy is 21 meV, and so the Huang–Rhys factor is 16. That makes the band 0.20 eV wide at half its height in the cold, and 0.32 eV at 300 K. The two states' parabolas cross 0.19 eV up, which is the classical barrier to capture without light. Any error in HSE06's gap passes into these energies. Stiff modes rule the phonons' mean energy, so the Huang–Rhys factor is a lower bound. In our tests in GaN, this method's emission peaks were 0.15 to 0.9 eV too low.", "The charge 0 is stable by only 0.11 eV, which is within this method's error, so it may not be stable at all. Only the nearest neighbours are listed, so longer bonds may be left out.", "The remaining notes are on the crystal's structure and ground state.", "Only estimates put some other structures of this formula higher, so one may still be lower. They rest on stored DFT results in our DFT code's r²SCAN+rVV10, shifted by a fit to the scale of our DFT code's r²SCAN. Only the shift depends on structures that a learned potential relaxed."]}, "run_times": {"this_property": ["Our DFT code, r²SCAN single point (6 atoms, 81 k-points): 4 s on 4 vCPUs (AMD EPYC 9R45).", "Our DFT code, HSE06 single point with band energies (6 atoms, 6×6×6 k-mesh, bands at 2 k-points): 69 s on 16 vCPUs (Intel Xeon).", "Our DFT code, r²SCAN single point with band energies (6 atoms, 192 k-points, bands at 4 k-points): 9 s on 4 vCPUs (Intel Xeon 6975P-C).", "Our DFT code, r²SCAN DFPT Γ-point phonons, permittivity and Born charges with their ground state (6 atoms, 160 k-points, 640-point k-mesh for the density and further k-points of its own for the field's response): 35 s on 16 vCPUs (AMD EPYC).", "pydefect, finite-size charge corrections, 19 runs: 2 to 3 s each on 4 vCPUs (AMD EPYC), summing to 44 s.", "Its runs, timed or not, include those on the perfect crystal, and any on an element, but not those behind its hull of competing phases."]}}